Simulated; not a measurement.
{"formula": "SrO2", "space_group": "Pnma", "property": "phonon spectrum", "method": {"name": "harmonic phonons by finite displacements in r²SCAN", "program": "Our DFT code for the forces and phonopy 4.13 for the interpolation, with our own scripts for the force constants and sums", "known_error": "In our tests of r²SCAN, 11 of 136 crystals with a measured structure had an imaginary mode, and in 7 crystals whose lowest mode was at 20i to 73i cm⁻¹, VASP's lay within 9 cm⁻¹ of it."}, "notes": ["The force constants are from frozen waves at 9 distinct wavevectors, on a superlattice that is at least 13 Å across.", "The LO–TO splitting is from Born charges and ε∞ found by perturbation theory in our DFT code with r²SCAN.", "The zone's boundary is listed only where a wave doubles the cell.", "The dispersion's lines are in the reciprocal axes of the conventional cell, and run from Γ up to the wave that doubles the primitive cell. A point with * is interpolated, which is least sure for the lowest branches, and can make a real mode imaginary. At ζ = 0 the longitudinal modes have their shift for that direction. A mode with * that lies below the lowest calculated one may be the interpolation's own error.", "A negative frequency is an imaginary one.", "Wavevectors q are in the reciprocal axes of the conventional cell.", "The remaining notes are on the crystal's structure and ground state.", "The crystal's structure is within 0.1 Å of space group Immm.", "The gap in r²SCAN is typically 20 to 30% too narrow, by our tests."], "caution": "Some of these results are doubtful; see the notes after them.", "structure": {"cell": {"a": 8.462, "b": 4.895, "c": 4.402}, "sites": [["Sr", "4c", 0.125, 0.25, 0.2428], ["O", "4c", 0.3706, 0.25, 0.5742], ["O", "4c", 0.3797, 0.25, 0.9137]], "relaxed_in": "r²SCAN", "starting_structure": "a calculated one from the Alexandria database"}, "values": {"has_imaginary_modes": true, "most_imaginary_frequency_cm-1": -27, "most_imaginary_at": "q = (1/2, 0, 0)", "highest_frequency_cm-1": 884, "optical_frequencies_at_gamma_cm-1": [24, 30, 118, 119, 130, 132, 145, 146, 162, 166, 168, 170, 171, 191, 199, 205, 222, 235, 258, 268, 281, 283, 287, 308, 311, 312, 326, 326, 336, 881, 881, 883, 884], "frequencies_at_zone_boundary_cm-1": {"q = (1/2, 0, 0)": [-27, -27, 66, 66, 94, 94, 105, 105, 148, 148, 151, 151, 160, 160, 180, 180, 185, 185, 217, 217, 265, 265, 285, 285, 292, 292, 301, 301, 329, 329, 369, 369, 882, 882, 883, 883], "q = (0, 0, 1/2)": [26, 26, 67, 67, 108, 108, 109, 109, 143, 143, 172, 172, 196, 196, 216, 216, 229, 229, 255, 255, 267, 267, 268, 268, 279, 279, 285, 285, 324, 324, 335, 335, 882, 882, 884, 884], "q = (0, 1/2, 1/2)": [54, 54, 113, 113, 130, 130, 144, 144, 172, 172, 179, 179, 200, 200, 213, 213, 222, 222, 230, 230, 240, 240, 258, 258, 299, 299, 306, 306, 334, 334, 335, 335, 881, 881, 883, 883], "q = (0, 1/2, 0)": [66, 66, 91, 91, 99, 99, 127, 127, 164, 164, 169, 169, 176, 176, 183, 183, 185, 185, 228, 228, 237, 237, 251, 251, 286, 286, 289, 289, 364, 364, 365, 365, 880, 880, 883, 883], "q = (1/2, 0, 1/2)": [75, 75, 75, 75, 108, 108, 109, 109, 145, 145, 145, 145, 206, 206, 207, 207, 244, 244, 258, 258, 270, 270, 271, 271, 272, 272, 275, 275, 330, 330, 331, 331, 883, 883, 883, 883], "q = (1/2, 1/2, 0)": [82, 82, 82, 82, 118, 118, 118, 118, 169, 169, 169, 169, 176, 176, 176, 176, 202, 202, 202, 202, 243, 243, 243, 243, 288, 288, 288, 288, 368, 368, 368, 368, 881, 881, 881, 881], "q = (1/2, 1/2, 1/2)": [103, 103, 103, 103, 120, 120, 120, 120, 188, 188, 188, 188, 198, 198, 198, 198, 230, 230, 230, 230, 247, 247, 247, 247, 303, 303, 303, 303, 334, 334, 334, 334, 882, 882, 882, 882]}, "dispersion_cm-1": {"(ζ, 0, 0)": {"ζ = 0": [0, 0, 0, 24, 30, 118, 119, 130, 132, 145, 146, 162, 166, 168, 170, 171, 191, 203, 205, 222, 258, 269, 281, 283, 287, 308, 311, 312, 326, 326, 336, 384, 881, 881, 883, 884], "ζ = 1/4*": [-26, -16, 34, 53, 64, 94, 123, 137, 138, 140, 143, 160, 161, 164, 172, 178, 190, 193, 212, 220, 260, 273, 273, 286, 293, 301, 303, 306, 321, 335, 350, 380, 881, 881, 883, 884], "ζ = 3/8*": [-28, -22, 50, 75, 81, 84, 109, 125, 142, 145, 150, 155, 156, 168, 173, 181, 186, 188, 215, 218, 262, 269, 278, 289, 293, 296, 297, 304, 325, 332, 360, 375, 881, 882, 882, 883], "ζ = 1/2": [-27, -27, 66, 66, 94, 94, 105, 105, 148, 148, 151, 151, 160, 160, 180, 180, 185, 185, 217, 217, 265, 265, 285, 285, 292, 292, 301, 301, 329, 329, 369, 369, 882, 882, 883, 883]}, "(0, ζ, 0)": {"ζ = 0": [0, 0, 0, 24, 30, 118, 119, 130, 132, 145, 146, 162, 166, 168, 170, 171, 191, 199, 205, 222, 235, 269, 281, 283, 287, 308, 311, 311, 326, 326, 336, 430, 881, 881, 883, 884], "ζ = 1/4*": [49, 49, 51, 57, 109, 122, 122, 123, 123, 149, 157, 167, 169, 178, 186, 189, 193, 194, 200, 213, 239, 252, 252, 264, 280, 300, 301, 317, 321, 353, 353, 413, 880, 880, 883, 884], "ζ = 1/2": [66, 66, 91, 91, 99, 99, 127, 127, 164, 164, 169, 169, 176, 176, 183, 183, 185, 185, 228, 228, 237, 237, 251, 251, 286, 286, 289, 289, 364, 364, 365, 365, 880, 880, 883, 883]}, "(0, 0, ζ)": {"ζ = 0": [0, 0, 0, 24, 30, 118, 119, 130, 132, 145, 146, 162, 168, 169, 170, 171, 199, 205, 222, 235, 258, 269, 281, 283, 287, 308, 311, 312, 322, 326, 336, 336, 881, 881, 883, 884], "ζ = 1/4*": [-27, 59, 61, 63, 88, 89, 115, 115, 150, 150, 164, 164, 174, 190, 190, 205, 212, 216, 219, 250, 266, 268, 276, 283, 283, 297, 297, 318, 318, 319, 324, 340, 882, 882, 883, 883], "ζ = 7/24*": [-28, 62, 66, 69, 80, 101, 114, 114, 145, 152, 165, 165, 178, 194, 195, 211, 215, 223, 224, 253, 267, 267, 274, 282, 283, 289, 289, 319, 320, 320, 322, 340, 883, 883, 883, 883], "ζ = 1/2": [26, 26, 67, 67, 108, 108, 109, 109, 143, 143, 172, 172, 196, 196, 216, 216, 229, 229, 255, 255, 267, 267, 268, 268, 279, 279, 285, 285, 324, 324, 335, 335, 882, 882, 884, 884]}}, "density_of_states": {"bin_width_cm-1": 50, "percent_of_modes": [2, 10, 12, 19, 16, 13, 13, 3, 0, 0, 0, 0, 0, 0, 0, 0, 0, 11], "percent_imaginary": 0.2}, "mean_frequency_cm-1": null, "zero_point_energy_meV_per_atom": null, "vibrational_entropy_J_per_K_mol_atoms": null, "isochoric_heat_capacity_J_per_K_mol_atoms": null}, "measured": ["Measured on SrO2 (I4/mmm): highest zone-centre phonon 865 cm⁻¹ (powder, Raman)."], "ground_state": {"method": "r²SCAN", "program": "our DFT code", "energy_above_hull_meV_per_atom": 23, "magnetic_order": "none"}, "notes_on_the_results": {"notes": ["There are imaginary modes at 1 of the 9 wavevectors that were calculated. The lowest calculated mode is 27i cm⁻¹ at q = (1/2, 0, 0). It has 68% of its kinetic energy on Sr and 32% on O, and moves the atoms mostly along c. O moves furthest. So the crystal would distort at 0 K, unless zero-point motion prevents it. Heat can make such a structure stable, which harmonic phonons can't show.", "The optical frequencies at Γ are without the shift of the longitudinal modes, which takes none above the highest.", "The sums over the modes don't count as values, since they need every mode to be real. With every imaginary mode, which is 0.2% of all, taken as a real one of the same size, the sums over the zone give a mean frequency of 282 cm⁻¹, a zero-point energy of 52.4 meV per atom, and at 298 K an entropy of 26.1 and a heat capacity of 20.9 J/(K·mol of atoms). The lowest gap in the spectrum runs from 430 to 880 cm⁻¹.", "The remaining notes are on the crystal's structure and ground state.", "The crystal's relaxation moved far from the starting structure.", "The crystal lies 23 meV per atom above another structure of this formula, one from OQMD in space group C2/c.", "Another structure of this formula, a measured one (COD 1010114) in space group I4/mmm, lies 13 meV per atom below the crystal."]}, "run_times": {"this_property": ["Our DFT code, r²SCAN single point, 13 runs (12 atoms, 128 k-points): 17 to 24 s each on 4 vCPUs (AMD EPYC), summing to 4.7 min.", "Our DFT code, r²SCAN single point, 56 runs: from 10 s (24 atoms, 64 k-points) to 38 s (48 atoms, 32 k-points) on 16 vCPUs (AMD EPYC), summing to 17 min.", "Our DFT code, r²SCAN DFPT permittivity and Born charges with their ground state (12 atoms, 72 k-points, further k-points of its own for the field's response): 14 s on 16 vCPUs (AMD EPYC).", "phonopy, phonon spectrum and thermal properties from given force constants (12 atoms): 3 s on 4 vCPUs (AMD EPYC).", "phonopy, phonon density of states from given force constants (12 atoms): 2 s on 4 vCPUs (AMD EPYC).", "phonopy, phonon dispersion from given force constants (12 atoms): 2 s on 4 vCPUs (AMD EPYC).", "Together these used 4.9 vCPU-hours."]}}